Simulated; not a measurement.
{"formula": "Mn0.75Co0.25Sn2", "space_group": "I4/mcm", "property": "random alloy", "of": {"alloy": "Mn1-xCoxSn2", "x": 0.25}, "method": {"name": "r²SCAN on a special quasirandom cell of 48 atoms, at 0 K and without the entropy of mixing", "program": "The DFT code, and icet 4.0 for the arrangement", "known_error": "We have no test on such alloys, and in our tests on eight alloys of two metals, the mixing energy missed the measured or fitted one by 17 meV per atom on average, and by 48 in Cu–Au."}, "notes": ["In our tests on metals, r²SCAN made strong magnets' moments 14% too large on average, and gave moments to many that have no magnetic order, which can also shift a mixing energy.", "The cell holds only 4 Co atoms, so it is a rough stand-in for a random alloy.", "The distances are means over each shared site's 10 nearest atoms.", "r²SCAN puts the magnetic metals Cr, Fe and Co too low in energy beside many of their compounds, so one that has been made can seem unstable, most of all where that element is among its competing phases. In our tests, the formation energies of CoSb, Co₂P, Zr₂Co, HfCo₂, FeGe, FeSi and Cr₃Si lay about 0.1 to 0.2 eV per atom above measured ones, but those of Pt's alloys with Cr or Fe (CrPt₃, FePt, FePt₃ and Fe₃Pt) lay about as far below. r²SCAN puts grey tin, the reference for Sn, about 0.1 eV per atom too far below white tin, the metal (against the real difference in Mehl et al., arXiv:2010.07168). So a metal's formation energy can be about 0.1 eV too high for each Sn atom, as our fit to measured intermetallics also finds, with a wide scatter. That changes its energy above the hull only where elemental Sn is a competing phase."], "values": {"mixing_energy_meV_per_atom": 4.1, "interaction_parameter_eV_per_shared_site": 0.065, "formation_energy_eV_per_atom": 0.044, "net_spin_moment_μB_per_atom": 0.0, "mean_sizes_of_spin_moments_in_atomic_spheres_μB": {"Mn": 3.52, "Co": 1.44}, "density_g_per_cm3": 7.95, "volume_Å3_per_atom": 20.43, "volume_above_vegards_law_percent": 0.6, "mean_nearest_neighbour_distances_Å": {"Mn–Mn": 2.77, "Mn–Co": 2.67, "Mn–Sn": 2.86, "Co–Co": 2.94, "Co–Sn": 2.82}}, "structure": {"cell": {"a": 6.684, "c": 5.487}, "sites": [[{"Mn": 0.75, "Co": 0.25}, "4a", 0, 0, 0.25], ["Sn", "8h", 0.1639, 0.6639, 0]], "relaxed_in": "r²SCAN", "starting_structure": "one between the relaxed MnSn2 and CoSn2, both begun in the structure of MnSn2, which is a measured one from the Crystallography Open Database"}, "ground_state": {"method": "r²SCAN", "program": "dft", "energy_above_hull_meV_per_atom": 109}, "notes_on_the_results": {"notes": ["Among measured and predicted phases the hull is of Sn, Mn2Co (I4/mmm) and Mn3Sn2 (Pnma), and lies 105 meV per atom below the end members in this structure, from which the mixing energy is taken.", "The mixing energy takes the end members on the cell's own k-points, and would be 3.6 meV per atom with them on their usual meshes. In our tests on small cells of metals, the k-points left errors of up to 4 meV per atom in the mixing energy.", "The cell's spins were started in the antiferromagnetic order that was found for MnSn2. No other start was tried, so a lower state may exist, and a real alloy's spins may be disordered. The mixing energy is taken from each end member's own lowest state, which for CoSn2 is antiferromagnetic.", "The structure is the supercell's average, in MnSn2's symmetry, and the atoms lie up to 0.14 Å from its sites. A learned potential took the relaxation's first steps, and DFT finished it.", "The formation energy is relative to antiferromagnetic δ-Mn (lower in r²SCAN than its usual form), ferromagnetic fcc Co (lower in r²SCAN than its usual form) and grey Sn."]}, "run_times": {"this_property": ["r²SCAN single point, 11 runs (spin-polarised): from 10 s (6 atoms, 7×7×7 k-mesh, light settings) to 30 s (12 atoms, 160 k-points, light settings) on 4 vCPUs (Intel Xeon), summing to 3.6 min.", "r²SCAN single point, 6 runs (spin-polarised): from 7 s (12 atoms, 180 k-points, light settings) to 18 s (12 atoms, 384 k-points) on 16 vCPUs, summing to 65 s.", "r²SCAN relaxation, 7 runs (spin-polarised): from 7 s (6 atoms, 7×7×7 k-mesh, 7 steps) to 25 s (24 atoms, 192 k-points, 5 steps) on 16 vCPUs (AMD EPYC), summing to 85 s.", "r²SCAN single point with band energies (24 atoms, 192 k-points, bands at 66 k-points, spin-polarised): 33 s on 16 vCPUs (AMD EPYC).", "r²SCAN single point with density of states (24 atoms, 75 k-points, 600-point k-mesh for the density of states, spin-polarised): 40 s on 16 vCPUs (Intel Xeon).", "r²SCAN+SOC single point with density of states (24 atoms, 75 k-points, 600-point k-mesh for the density of states): 13 min on 16 vCPUs (AMD EPYC).", "The learned potential PET-OMat, first guess at the structure, which DFT may not use (6 atoms): 9 s on 4 vCPUs (Intel Xeon).", "r²SCAN single point, 8 runs: from 6 s (6 atoms, 8×8×8 k-mesh, light settings) to 22 s (12 atoms, 256 k-points, spin-polarised, light settings) on 4 vCPUs (AMD EPYC), summing to 96 s.", "r²SCAN single point, 7 runs (spin-polarised): from 10 s (12 atoms, 256 k-points, light settings) to 5.6 min (48 atoms, 120 k-points) on 16 vCPUs (AMD EPYC), summing to 9.4 min.", "r²SCAN relaxation, 2 runs (6 atoms, 7×7×7 k-mesh): 9 s (5 steps) and 12 s (4 steps) on 4 vCPUs (AMD EPYC).", "r²SCAN relaxation, 3 runs: from 9 s (6 atoms, 768 k-points, 4 steps) to 6.6 min (48 atoms, 48 k-points, spin-polarised, 6 steps) on 16 vCPUs (AMD EPYC), summing to 7.0 min.", "r²SCAN single point with band energies (12 atoms, 384 k-points, bands at 123 k-points, spin-polarised): 22 s on 16 vCPUs (AMD EPYC).", "The learned potential PET-OMat, relaxations of the shaken end members, with the choice of their supercell (48 atoms): 23 s on 4 vCPUs (AMD EPYC).", "icet and the learned potential PET-OMat, search for a special quasirandom structure, and its relaxation to start DFT from (48 atoms): 21 s on 4 vCPUs (AMD EPYC).", "Together these used 9.3 vCPU-hours.", "Of these, the runs added for a random alloy's supercell (methods run: r²SCAN, a learned potential) used 5.7 vCPU-hours.", "A calculation may also rest on runs that weren't added for it.", "Its runs, timed or not, include those on its pure end members."]}}